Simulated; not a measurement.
{"formula": "TaON", "space_group": "I4_1md", "property": "refractive index and optical absorption", "method": {"name": "r²SCAN by independent particles, moved to HSE06's gap, without excitons, local fields, phonons or spin–orbit coupling", "program": "dft", "known_error": "In our tests on 54 crystals with direct gaps over 1.2 eV, it missed the refractive index measured below the gap by 3% on average, while Abbe numbers were about a quarter too high, and absorption near the edge was often only half the measured."}, "notes": ["The onsets share the error of HSE06's gap. In our tests on 25 oxides of early transition metals to which it gave 2 to 4 eV, HSE06 missed the measured gap, mostly an edge of absorption, by 0.4 eV on average, and was usually too wide.", "Coordinates of k are in the reciprocal axes of the conventional cell.", "The remaining notes are on the crystal's structure and ground state.", "The gap in r²SCAN is typically 20 to 30% too narrow, by our tests."], "values": {"refractive_index_at_long_wavelengths": 2.49, "electronic_permittivity": 6.19, "refractive_index_at_589_nm": 2.62, "refractive_index_at_589_nm_by_polarisation": {"across c": 2.63, "along c": 2.6}, "birefringence_at_long_wavelengths": 0.012, "birefringence_at_589_nm": 0.027, "abbe_number": 14, "onset_of_direct_absorption_at_1_per_μm_eV": 3.07, "onset_above_band_gap_eV": 0.43, "onset_of_direct_absorption_at_10_per_μm_eV": 3.28, "direct_absorption_at_589_nm_per_μm": 0, "efficiency_of_an_ideal_solar_cell_0.5_μm_thick_by_direct_absorption_percent": 3.1}, "structure": {"cell": {"a": 3.907, "c": 10.279}, "sites": [["Ta", "4a", 0, 0, 0], ["O", "4a", 0, 0, 0.2279], ["N", "4a", 0, 0, 0.8112]], "relaxed_in": "r²SCAN", "starting_structure": "a calculated one from the Alexandria database"}, "ground_state": {"method": "r²SCAN", "program": "dft", "energy_above_hull_meV_per_atom": 74, "magnetic_order": "none"}, "notes_on_the_results": {"notes": ["Every transition is moved up by 0.73 eV, which makes the least direct gap 3.07 eV, as in HSE06. The band gap in HSE06 is 2.64 eV, and without phonons nothing is absorbed between the two.", "The transition across r²SCAN's least direct gap, at a point near k = (0, 0, 0.63), is allowed: its Kane energy 2|p|²/m is 2.97 eV, as a mean over polarisations (4.5 across c and 0.00 along c). That is summed over the 2 transitions within about 0.03 eV of the lowest.", "Some polarisation reaches 1 per μm at 3.07 eV, and at 3.91 eV all of them do, a spread of 0.84 eV. By axis, it is first reached at 3.07 eV across c and 3.91 eV along c.", "Up to 10 eV, the mean ε₂, smoothed by 0.1 eV, has peaks of 12 at 5.7 eV, 6.8 at 8.6 eV and 6.8 at 9.1 eV.", "Sunlight (AM1.5G) offers 4.6 mA/cm² above the band gap of 2.64 eV, of which a film 500 nm thick on a mirror, with no reflection at its front, absorbs 1.5 by direct transitions. With only the radiative loss of a perfect absorber with that gap, a film's efficiency would be 3.1%. With so indirect a gap a real film also absorbs with a phonon's help, as silicon does, and could be far more efficient.", "The remaining notes are on the crystal's structure and ground state.", "The crystal lies 74 meV per atom above another structure of this formula, a measured one (COD 1525454) in space group P2_1/c."]}, "run_times": {"this_property": ["HSE06 single point with band energies (6 atoms, 147 k-points, bands at 5 k-points): 11 s on 16 vCPUs (AMD EPYC).", "r²SCAN single point with independent-particle optics, 2 runs (6 atoms, 200 k-points): 7 s (1 k-point for the optics, 20 empty bands) and 36 s (28 empty bands, k·p interpolation between the k-points) on 4 vCPUs (AMD EPYC).", "Together these used 5.8 vCPU-minutes."]}}